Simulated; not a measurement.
{"film": "amorphous Ga–Zn oxide (Ga:Zn = 1:5)", "defect": "one or two trapped holes", "series": "Trapped holes in amorphous Ga–Zn oxide (Ga:Zn = 1:5), from site to site", "method": "Plane-wave PAW DFT in our DFT code, at the one k-point (¼, ¼, ¼) and at the film's own fixed lattice. r²SCAN found the structures, with the middle of a smooth cutoff at 330 eV in the searches and then at 540 eV. HSE06, DD-PBE0 and HISS are single points at those structures, at 510 eV. DD-PBE0 has 1/ε∞ = 0.288 of exact exchange, by the film's calculated ε∞, and HISS is a double range-separated hybrid. An even number of electrons was relaxed without spin, and then tested for a lower magnetic state in r²SCAN, but not in the hybrids. \"HSE06, relaxed\" is no single point, but has each structure converged again in HSE06. At each charge DFT relaxed starting structures about the site. Where a first round of those gave a form of the wanted sort, with an even number of electrons, a learned potential proposed more. The lowest form of that sort was taken, which needn't be the lowest in the cell. Where hops were searched, it then settled, step by step, into any lower minimum that it reaches with its charge kept, either over less than 0.2 eV or, if that minimum is no hop away, by a way no higher than its lowest hop. The film wasn't annealed about it. No atom comes or goes, and charge 0 is the perfect film. At +2 two O are bonded, as a peroxide. The first starts lay within about 3.5 Å of the chosen O, and were followed wherever they relaxed to. At +1 one hole is trapped, within 4.2 Å of the chosen O, and may lie on other atoms. A single hole counts as trapped if two atoms have at least 0.45 of its spin in r²SCAN, by Hirshfeld's moments. r²SCAN tends to spread a hole, and to distort the film too little about it. It may find none where a hybrid would, and the hybrids' single points may bind one too weakly. That, or a missed form, would make the correlation energy U too low. So a hole was also relaxed in HSE06 directly, with the metals pushed back from one O near the defect, and the spin set there. It began from r²SCAN's lowest minimum, or from the form with no hole, and r²SCAN's starts may include its result. In \"HSE06, relaxed\", levels and comparisons between sites take the lower of the two forms, unless that hole went over 4.2 Å away. Where it's over 0.1 eV the lower, those comparisons leave out the other methods' values that involve this charge, as a film's means always do. They leave out those values in every method where HSE06's hole didn't stay at the defect, and r²SCAN's lies over 0.2 eV above one that spread or went elsewhere. A formation energy has the Fermi level at the same method's conduction edge and has Kumagai and Oba's correction for a charge's images. A level (q/q′) is the Fermi level at which those charges' lowest forms tie. Unless they say otherwise, levels are counted from the same method's conduction edge in the perfect cell, with its atoms at rest, so a positive one is in the band. The valence edge is that cell's highest filled level, and a level under it means that the holes would rather be in the band. Two charges' forms may lie at different places, and what is calculated from both then includes the energy of that move. The edges are from a 2×2×2 mesh through Γ. Electrons that spread over more than a quarter of the atoms are the band's, and give no value. Atoms' charges and spins, lengths and harmonic wavenumbers are r²SCAN's, the last with all but the defect's own atoms held. A free energy adds the ideal gases, those atoms' modes and an O₂'s spin states, less the chosen O's three modes for each O of the film that those atoms include or replace, and no other change in the film's vibrations or edges. To see whether the glass itself had relaxed, each of r²SCAN's forms was undone and relaxed, which can miss a gain. A form one hop away wasn't, and may include one. It's the end of a hop that was recorded, and others may end lower. In, Ga and Zn count as bonded to O, F or N within 2.65, 2.35 and 2.5 Å, and to Cl within 0.35 more. Two anions are bonded within 2.1 Å, or 2.3 with Cl. A metal's count of O leaves out an added O₂. Its bond to O is broken or made if it passes that length by 0.15 Å on both sides. Coordinates are in Å from the middle of the defect's anions, or from the O that has most of a lone hole, as are a form's distances to the chosen site and to other forms. The film's change leaves out any atom that is added or taken out, with its bonds.", "film's_making": "The film is modelled by 7 cubic, periodic and stoichiometric cells of 150 atoms, with no surface and no hydrogen of their own. A learned potential cooled each from a melt, at 30 K/ps from 1,900 to 700 K, at no pressure. Most compositions were cooled more slowly, but those like this one then tend to crystallise. 1 more of this film's cells was dropped for beginning to crystallise. r²SCAN relaxed the cells to zero pressure, though a cube keeps a shear stress of about 1 GPa, and aged them: it put a vacancy (neutral, and +2) or a proton at each O, or a hydride beside each metal atom, relaxed, undid that and relaxed again, and kept any form that was over 0.04 eV lower with no O–O or metal–metal bond. A wider search can still find lower ones. A sputtered or ALD film isn't made so, and its structure may differ.", "known_errors": "At 30 sites of ten such defects in three compositions, r²SCAN's search was repeated with up to twice the starts and other random shakes. Of their 55 forms, 51 kept their energy within 0.05 eV. The other four differed by 0.3 to 0.5 eV (20 to 35% of r²SCAN's mean gap), two each way, so a search can miss a lower form. In cells four times as large, relaxed again in r²SCAN at the lower cutoff and with no new search, 55 formation energies moved by 0.13 eV, and 39 levels by 0.12 (root mean squares; both about 9% of that gap). Those of charged added O, of two holes and of two trapped electrons moved by up to 0.5. One lone hole spread further there. At the same structures, 16 r²SCAN levels differed in VASP by 0.04 eV, and 47 formation energies by 0.08 (root mean squares; 3 and 6% of that gap). From each method's conduction edge, 27 two-electron levels of added O, and of N, F or Cl in an O's place, lay on average 0.60 eV higher in r²SCAN than in the RPA with G₀W₀'s edge, and 0.42 higher in HSE06 (20 and 14% of G₀W₀'s gap). DD-PBE0's and HISS's differed from the RPA's by 2 and 4% of it (root mean squares).", "lab_check": "No energy or level of this defect in an amorphous film was compared with a measurement, so those and their trends with composition are unchecked. We found no sound measured energy of a peroxide of In, Ga or Zn. In crystals, the enthalpies of making Li₂O₂, SrO₂ and BaO₂ from their metals' oxides and O₂ were compared with measured ones, at 298 K and with r²SCAN's harmonic modes. HSE06's were too high by 0.29 eV for each added O (a root mean square; 49% of their size), which misses our bar of 0.2 eV, DD-PBE0's by 49%, HISS's by 41% and r²SCAN's by 27%. HSE06's changes between metals were off by 17% of the measured changes, within our bar of 50%. In crystalline β-Ga₂O₃ a spin resonance is put down to a hole that traps itself on one O, though that is disputed. r²SCAN's search found none there, which is a miss. HSE06's direct relaxation was added after that, and so doesn't count, but traps one, with its level 0.14 eV (3% of the gap) over the valence edge. HSE06's gap of amorphous InGaZnO₄ is 21% under measured ones, and DD-PBE0's and HISS's are 8 to 9% over.", "cell": {"atoms": "Ga12 Zn60 O78", "side_Å": 12.43, "film's_density_g/cm³": 5.27}, "site": "cell 1, site 112, an O that was chosen for having the largest share of its cell's highest filled level in r²SCAN", "that_O_in_the_perfect_film": {"its_metals_(and_how_many_O_each_has)": "Zn at 1.89 Å (4 O), Zn at 1.90 Å (4 O), Zn at 1.92 Å (4 O)", "Bader_charge_e": -1.27, "electron's_potential_energy_over_the_mean_at_O_eV": 0.73, "atoms_within_3.5_Å_of_it_xyz": "O 0.00 0.00 0.00; Zn -0.43 -1.41 -1.18; Zn 1.73 0.70 -0.34; Zn -0.57 0.21 1.82; Zn 1.54 -1.89 1.29; O 0.14 -2.80 0.02; O 1.55 2.14 1.04; O -1.61 2.51 -0.20; O 0.28 -0.66 -2.91; O 2.93 -0.60 0.68; O 0.57 -1.14 2.80; Zn -0.32 2.83 1.21; O -2.62 0.33 1.72; Zn -0.69 2.89 -1.73; Zn -3.18 1.40 0.13"}, "cell's_gap_eV": {"r²SCAN": 1.38, "HSE06": 2.58, "DD-PBE0": 3.65, "HISS": 3.5, "HSE06, relaxed": 2.58}, "calculated_static_permittivity_in_the_correction": 11.1, "charges": [{"charge": "+2", "starting_structures": "42, of which 3 shared their charge with a band, or had no bond to hold it", "it_is": "a peroxide ion", "bonds": ["O–O at 1.517 Å"], "its_anions": [{"atom": "O", "its_metals_(and_how_many_O_each_has)": "Zn at 2.07 Å (4 O), Zn at 2.11 Å (4 O), Zn at 2.14 Å (4 O)", "Bader_charge_e": -0.72}, {"atom": "O", "its_metals_(and_how_many_O_each_has)": "Zn at 2.00 Å (4 O), Zn at 2.12 Å (4 O)", "Bader_charge_e": -0.68}], "from_the_chosen_site_Å": 1.26, "film's_change": {"furthest_move": "O by 1.07 Å", "move_over_0.5_Å": "1 O and 2 Zn", "bonds_broken": "3 Zn–O", "bonds_made": "1 Zn–O"}, "atoms_within_3.5_Å_xyz": "O 0.30 -0.69 0.12; O -0.30 0.69 -0.12; Zn -0.08 -0.93 2.18; Zn 0.38 1.74 1.59; Zn 2.35 -0.41 -0.10; Zn 0.64 1.95 -1.35; Zn 0.05 -2.47 -1.03; O 2.16 0.94 1.36; O -2.09 -0.80 1.95; Zn -2.97 -0.09 0.42; O -0.21 0.82 3.16; O 0.78 -1.75 -2.68", "its_own_atoms'_wavenumbers_cm⁻¹": [773, 424, 403, 328, 296, 240], "formation_energy_eV": {"r²SCAN": 3.29, "HSE06": 3.83, "DD-PBE0": 4.77, "HISS": 4.7, "HSE06, relaxed": 3.83}, "of_which_the_images'_correction_in_r²SCAN_eV": 0.55}, {"charge": "+1", "starting_structures": "12", "atoms_with_at_least_0.1_of_the_hole's_spin": [{"atom": "O", "its_metals_(and_how_many_O_each_has)": "Zn at 1.94 Å (4 O), Zn at 1.98 Å (4 O), Zn at 1.98 Å (4 O)", "Bader_charge_e": -1.01, "spin": 0.43}, {"atom": "O", "its_metals_(and_how_many_O_each_has)": "Zn at 1.86 Å (3 O), Zn at 1.99 Å (4 O), Zn at 2.01 Å (4 O)", "Bader_charge_e": -1.04, "spin": 0.38, "from_the_first_Å": 2.46}], "from_the_chosen_site_Å": 0.2, "film's_change": {"furthest_move": "O by 0.67 Å", "move_over_0.5_Å": "1 O"}, "atoms_within_3.5_Å_xyz": "O 0.00 0.00 0.00; Zn -0.33 -1.53 -1.14; Zn -0.46 0.06 1.92; Zn 1.87 0.59 -0.31; O -1.32 2.06 -0.19; O 1.69 1.99 1.08; O 0.25 -2.82 0.13; O 0.40 -0.78 -2.83; Zn -0.15 2.71 1.28; Zn 1.74 -2.06 1.45; O -2.50 0.18 1.79; O 3.00 -0.72 0.72; O 0.70 -1.25 2.86; Zn -3.08 1.17 0.17; Zn -0.62 2.79 -1.76; O -0.60 1.80 2.94", "formation_energy_eV": {"r²SCAN": 1.44, "HSE06": 1.99, "DD-PBE0": 2.5, "HISS": 2.59, "HSE06, relaxed": 1.97}, "of_which_the_images'_correction_in_r²SCAN_eV": 0.13, "the_hole_as_it_relaxed_in_HSE06_directly,_with_that_method's_lengths_and_spins": {"atoms_with_at_least_0.1_of_the_hole's_spin": [{"atom": "O", "its_metals_(and_how_many_O_each_has)": "Zn at 1.97 Å (4 O), Zn at 1.99 Å (4 O), Zn at 2.01 Å (4 O)", "spin": 0.5}, {"atom": "O", "its_metals_(and_how_many_O_each_has)": "Zn at 1.87 Å (3 O), Zn at 2.01 Å (4 O), Zn at 2.04 Å (4 O)", "spin": 0.42, "from_the_first_Å": 2.32}], "from_the_chosen_site_Å": 0.24, "from_the_other_charges'_forms_Å": {"+2": 1.0}, "film's_change": {"furthest_move": "O by 0.67 Å", "move_over_0.5_Å": "1 O", "bonds_made": "1 Zn–O"}, "formation_energy_eV": {"HSE06, relaxed": 1.97}}}], "between_the_charges'_forms_in_r²SCAN_Å": {"+2 and +1": 1.1}, "levels_from_the_conduction_edge_eV": {"(+2/0)": {"r²SCAN": -1.65, "HSE06": -1.92, "DD-PBE0": -2.39, "HISS": -2.35, "HSE06, relaxed": -1.91}, "(+2/+1)": {"r²SCAN": -1.85, "HSE06": -1.84, "DD-PBE0": -2.27, "HISS": -2.11, "HSE06, relaxed": -1.86}, "(+1/0)": {"r²SCAN": -1.44, "HSE06": -1.99, "DD-PBE0": -2.5, "HISS": -2.59, "HSE06, relaxed": -1.97}}, "those_levels_over_the_valence_edge_eV": {"(+2/0)": {"r²SCAN": -0.26, "HSE06": 0.66, "DD-PBE0": 1.27, "HISS": 1.15, "HSE06, relaxed": 0.67}, "(+2/+1)": {"r²SCAN": -0.46, "HSE06": 0.74, "DD-PBE0": 1.38, "HISS": 1.38, "HSE06, relaxed": 0.72}, "(+1/0)": {"r²SCAN": -0.06, "HSE06": 0.59, "DD-PBE0": 1.15, "HISS": 0.91, "HSE06, relaxed": 0.62}}, "correlation_energy_U,_the_second_electron's_level_less_the_first's_eV": {"r²SCAN": 0.41, "HSE06": -0.15, "DD-PBE0": -0.23, "HISS": -0.47, "HSE06, relaxed": -0.1}, "notes": ["In r²SCAN the level (+2/0) is under the valence edge, so that charge's holes would rather be in the band.", "In r²SCAN the level (+2/+1) is under the valence edge, so that charge's holes would rather be in the band.", "In r²SCAN the level (+1/0) is under the valence edge, so that charge's holes would rather be in the band."], "note_on_the_runs": "A run of rough relaxations has up to four, with the time of all and the steps of the longest.", "run_times": ["rough r²SCAN relaxations of a search, in our DFT code, 32 runs (150 atoms): 83 to 858 s each on 4 vCPUs (AMD EPYC, Intel Xeon).", "relaxations with a learned potential, and not DFT (150 atoms): 4 s on one shared H100.", "r²SCAN relaxation and single point, in our DFT code, 4 runs (150 atoms): 141 to 355 s each on 8 vCPUs (AMD EPYC).", "single points in HSE06, DD-PBE0, HISS, with the search for lower states, in our DFT code, 3 runs (150 atoms): 36 to 102 s each on one H100.", "HSE06 relaxation and single point, in our DFT code, 4 runs (150 atoms): 20 to 48 s each on one H100.", "r²SCAN force constants by finite differences, in our DFT code, 2 runs (150 atoms): 189 to 326 s each on 8 vCPUs (AMD EPYC).", "rough r²SCAN relaxations of a search, in our DFT code (150 atoms): 29 s on 8 vCPUs (AMD EPYC).", "single points in HSE06, DD-PBE0, HISS, with the search for lower states, in our DFT code (150 atoms): 35 s on one H200.", "HSE06 relaxation and single point, in our DFT code (150 atoms): 19 s on one H200.", "single points in r²SCAN, HSE06, DD-PBE0, HISS, with the search for lower states, in our DFT code (150 atoms): 97 s on one H200.", "single points in HSE06, with the search for lower states, in our DFT code (150 atoms): 37 s on one H200."]}